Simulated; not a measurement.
{"formula": "CsInGa2Cl8", "space_group": "P-3", "property": "electric field gradients and quadrupole couplings", "method": {"name": "r²SCAN+rVV10", "program": "dft", "known_error": "In our tests on 74 crystals, 83 quadrupole couplings of various elements lay typically 10% from the measured ones, and within 25% four times in five, though small ones can be far off."}, "notes": ["The gradients are for atoms at rest. Vzz is the tensor's principal value of largest size. A coupling is the size of eQVzz/h, for the isotope's tabulated quadrupole moment Q (Stone, IAEA, INDC(NDS)-0833, 2021). A site's number counts its element's sites in the structure's order.", "Spin–orbit coupling is left out, which can move the gradients at and beside In. In our tests it moved some heavy elements' by next to nothing, and Bi's in Bi₂Se₃ by over half.", "The remaining notes are on the crystal's structure and ground state.", "The gap of a halide in r²SCAN+rVV10 is typically 25 to 35% too narrow, by our tests."], "values": {"sites": {"Cs": {"Vzz_1e21_V_per_m2": 1.13, "asymmetry": 0.0, "isotope": "133Cs", "quadrupole_coupling_size_MHz": 0.094, "highest_NQR_line_MHz": 0.02}, "In": {"Vzz_1e21_V_per_m2": -2.72, "asymmetry": 0.0, "isotope": "115In", "quadrupole_coupling_size_MHz": 50.8, "highest_NQR_line_MHz": 8.47}, "Ga": {"Vzz_1e21_V_per_m2": -0.22, "asymmetry": 0.0, "isotope": "69Ga", "quadrupole_coupling_size_MHz": 0.902, "highest_NQR_line_MHz": 0.451}, "Cl1": {"Vzz_1e21_V_per_m2": 16.8, "asymmetry": 0.0, "Vzz_axis": "along c (towards a neighbouring Ga)", "isotope": "35Cl", "quadrupole_coupling_size_MHz": 33.2, "highest_NQR_line_MHz": 16.6}, "Cl2": {"Vzz_1e21_V_per_m2": 16.7, "asymmetry": 0.05, "Vzz_axis": "towards a neighbouring Ga", "isotope": "35Cl", "quadrupole_coupling_size_MHz": 32.9, "highest_NQR_line_MHz": 16.5}}}, "structure": {"cell": {"a": 6.454, "c": 10.32}, "sites": [["Cs", "1a", 0, 0, 0], ["In", "1b", 0, 0, 0.5], ["Ga", "2d", "1/3", "2/3", 0.2213], ["Cl", "2d", "1/3", "2/3", 0.0099], ["Cl", "6g", 0.0042, 0.3546, 0.2886]], "relaxed_in": "r²SCAN+rVV10", "starting_structure": "a calculated one from the Alexandria database"}, "ground_state": {"method": "r²SCAN+rVV10", "program": "dft", "energy_above_hull_meV_per_atom": 21, "magnetic_order": "none"}, "notes_on_the_results": {"notes": ["By Löwdin's projections, Cl1's p orbital along the axis of Vzz holds 1.62 electrons, and the two across it 1.88 each on average; Cl2's p orbital along the axis of Vzz holds 1.61 electrons, and the two across it 1.89 each on average. These counts move charge from anions to cations, so they compare only between sites with like neighbours, and to about 0.03 electron. In our tests such counts followed large changes of a gradient, but not always those of about 10%."]}, "run_times": {"this_property": ["r²SCAN+rVV10 single point with electric field gradients (12 atoms, 150 k-points): 11 s on 16 vCPUs (Intel Xeon).", "r²SCAN+rVV10 single point (12 atoms, 150 k-points): 13 s on 16 vCPUs (Intel Xeon).", "Together these used 6.4 vCPU-minutes."]}}